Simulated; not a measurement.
{"material": "TaPd", "space_group": "P4/nmm (129)", "method": "Plane-wave PAW DFT in our DFT code, on a perfect, fully ordered crystal, which may really be disordered, or stable only at another pressure or temperature. The main method, r²SCAN, relaxed it at 0 K within its space group, and searched its primitive cell for a lower electronic or magnetic state. Its Fermi surface is in r²SCAN, PBEsol, LAK (the meta-GGA of Lebeda, Aschebrock and Kümmel), HSE06 and r²SCAN with spin–orbit coupling, all from that structure and any moments, with no further search. Spin–orbit coupling is left out unless it's named. The interpolated bands were cut into sheets at a row of energies, for a thermal mean at 295 K, and Chambers's formula was summed over the electrons' semiclassical orbits on them, without magnetic breakdown. Except in any section on phonons, the scattering isn't calculated. Every state is assumed to have either the same mean free path λ or the same relaxation time, whose size then cancels from the weak-field Hall coefficient.", "definitions": "The Hall tensor R is that of E = (R B) × J, and is negative for electrons. Its mean is a third of its trace. The Hall density is 1/|eR|, from that mean, and counts the carriers only for a single round pocket. ρλ is the resistivity times an equal path, and its mean is that of the mean conductivity. The Hall mobility is the size of the mean R over the mean resistivity, so in an anisotropic metal it mixes directions. It's left out where the anisotropy is extreme, or puts it above the mobility for every choice of axes. The ballistic conductance is per area of the named plane. x lies along a, y in the plane of a and b, and z at right angles to both.", "tests": "Our tests, as shares of a Hall tensor's largest component (or of 0.5e-10 m³/C, if that is more), for assumed scattering: in the main method, finer meshes and sheets moved about 4,000 metals' tensors at 0 K by a median 0.3%, about one in 100 by over 10%, and the worst by 56%. Our own sum over the triangles stands in for the orbits where the usual sheets failed, where ρλ differs over tenfold between directions, or where the tensors at 0 and 295 K lie very far apart. In PBEsol, VASP with BoltzTraP2 repeated 131 cells of up to 8 atoms within a median 2.5% for equal paths and 5% for equal times, though a tenth were over about 20% off, and the worst 73%. The finer settings moved the mean transverse magnetoresistance at 100 T nm by a median 0.3% of itself and up to 20%, where it's over 0.001%. HSE06's k-mesh is twice as coarse as the others', and neither it nor the phonons' meshes were tested.", "lab_check": "Our Hall coefficients missed their lab check, which was fixed beforehand for equal paths. In 15 nonmagnetic compounds at room temperature, two of them silicides and none an aluminide, the main method's differed from the measured ones by a median 59%, with one sign wrong, and 5 of 14 elements' signs were wrong too. For equal times the compounds' differed by 57%, with no sign wrong. With the phonons' own scattering they differed by 39%, with no sign wrong, in the 14 that gave a value. Most of the measurements are of films or were read off figures, and three doubtful ones were left out. Other studies of three of our worst misses, which we looked for only afterwards, differ from those used by up to tenfold and lie nearer to ours, so these figures may overstate our errors up to twofold.", "series": ["The Pd–Ta system: Hall coefficients"], "doubts": ["Some of these results are doubtful; see the notes after them."], "with_the_phonons'_scattering": {"method": "The linearised Boltzmann equation was solved at 295 K, at each functional's own 0 K lattice and without spin–orbit coupling, with harmonic phonons and their couplings from density-functional perturbation theory. It leaves out thermal expansion, anharmonicity, defects and all other scattering. The mean free path is ρλ over the resistivity, averaged over three axes.", "by_method": {"r²SCAN": {"Hall_coefficient_1e-10_m3_C": {"field along a": 2.88, "field along c": 0.109, "mean": 1.96}, "resistivity_uohm_cm": {"along a": 11.8, "along c": 24.9, "mean": 14.3}, "mean_free_path_nm": 8.39, "Hall_mobility_cm2_V_s": 14.0, "cell_lengths_A": [3.288, 3.288, 6.069]}, "PBEsol": {"Hall_coefficient_1e-10_m3_C": {"field along a": 2.84, "field along c": 0.079, "mean": 1.92}, "resistivity_uohm_cm": {"along a": 12.9, "along c": 24.2, "mean": 15.3}, "mean_free_path_nm": 7.52, "Hall_mobility_cm2_V_s": 13.0, "cell_lengths_A": [3.279, 3.279, 5.996]}, "RPBE": {"Hall_coefficient_1e-10_m3_C": {"field along a": 2.78, "field along c": 0.077, "mean": 1.88}, "resistivity_uohm_cm": {"along a": 13.2, "along c": 26.1, "mean": 15.8}, "mean_free_path_nm": 7.65, "Hall_mobility_cm2_V_s": 12.0, "cell_lengths_A": [3.331, 3.331, 6.147]}}, "the_resistivity's_lab_check": "This method missed its lab check. At room temperature the main method differed from the measured phonon-limited resistivities of 10 compounds by a factor of 1.6 on average (7 too low). Studies of one compound can differ by 70%. It differed from 16 less certain values, most of which include defects' resistance, by a factor of 1.9 on average (15 too low)."}, "Hall_coefficient_at_295_K_for_assumed_scattering_1e-10_m3_C": {"r²SCAN": {"equal_mean_free_paths": {"field along a": 0.443, "field along c": -0.549, "mean": 0.113}, "equal_relaxation_times": {"field along a": 1.46, "field along c": 0.015, "mean": 0.976}}, "PBEsol": {"equal_mean_free_paths": {"field along a": 0.073, "field along c": -0.679, "mean": -0.177}, "equal_relaxation_times": {"field along a": 1.45, "field along c": -0.083, "mean": 0.939}}, "LAK": {"equal_mean_free_paths": {"field along a": 1.28, "field along c": 0.089, "mean": 0.883}, "equal_relaxation_times": {"field along a": 1.54, "field along c": 0.321, "mean": 1.13}}, "HSE06": {"equal_mean_free_paths": {"field along a": 1.49, "field along c": -0.009, "mean": 0.991}, "equal_relaxation_times": {"field along a": 1.51, "field along c": 0.178, "mean": 1.07}}, "r²SCAN with spin–orbit coupling": {"equal_mean_free_paths": {"field along a": 0.631, "field along c": -0.671, "mean": 0.197}, "equal_relaxation_times": {"field along a": 1.53, "field along c": -0.069, "mean": 0.995}}}, "its_mean_for_equal_paths": {"sign": "The methods disagree on its sign.", "range_across_methods_1e-10_m3_C": 1.17, "as_percent_of_their_mean_size": 250.0, "equal_times_give_the_opposite_sign_in": ["PBEsol"]}, "from_that_mean": {"r²SCAN": {"sign": "as of holes", "Hall_density_1e22_per_cm3": 55.4, "Hall_density_per_atom": 9.08, "Hall_mobility_for_each_nm_of_path_cm2_V_s": 0.0933}, "LAK": {"sign": "as of holes", "Hall_density_1e22_per_cm3": 7.07, "Hall_density_per_atom": 1.16, "Hall_mobility_for_each_nm_of_path_cm2_V_s": 0.685}, "HSE06": {"sign": "as of holes", "Hall_density_1e22_per_cm3": 6.3, "Hall_density_per_atom": 1.03, "Hall_mobility_for_each_nm_of_path_cm2_V_s": 0.763}, "r²SCAN with spin–orbit coupling": {"sign": "as of holes", "Hall_density_1e22_per_cm3": 31.7, "Hall_density_per_atom": 5.2, "Hall_mobility_for_each_nm_of_path_cm2_V_s": 0.164}}, "by_band_in_r²SCAN_for_equal_paths": {"about": "The bands near the Fermi level, upwards in energy, but for those with next to no part. Two that a screw axis sticks together on a face of the zone count as one.", "bands": [{"percent_of_the_conductivity": 100.0, "part_of_the_mean_Hall_coefficient_1e-10_m3_C": 0.113}]}, "magnetoresistance": {"about": "The rise of the resistivity in a field, in % and to no finer than 0.001, for equal paths. It depends only on the field times the path. A mean is over fields and currents along x, y and z. These values have no lab check.", "transverse_mean": {"r²SCAN": {"100 T nm": 0.66, "1000 T nm": 26.0}, "PBEsol": {"100 T nm": 0.64, "1000 T nm": 26.0}, "LAK": {"100 T nm": 0.61, "1000 T nm": 23.0}, "HSE06": {"100 T nm": 0.59, "1000 T nm": 23.0}, "r²SCAN with spin–orbit coupling": {"100 T nm": 0.9, "1000 T nm": 28.0}}, "longitudinal_mean": {"r²SCAN": {"100 T nm": 0.23, "1000 T nm": 10.0}, "PBEsol": {"100 T nm": 0.24, "1000 T nm": 11.0}, "LAK": {"100 T nm": 0.2, "1000 T nm": 8.5}, "HSE06": {"100 T nm": 0.21, "1000 T nm": 9.1}, "r²SCAN with spin–orbit coupling": {"100 T nm": 0.21, "1000 T nm": 7.6}}, "in_r²SCAN_at_100_T_nm": {"field along x": {"current along x": 0.18, "current along y": 0.26, "current along z": 1.4}, "field along y": {"current along x": 0.26, "current along y": 0.18, "current along z": 1.4}, "field along z": {"current along x": 0.34, "current along y": 0.34, "current along z": 0.32}}}, "Fermi_surface": {"r²SCAN": {"rho_lambda_1e-16_ohm_m2": {"along a": 10.0, "along c": 20.5, "mean": 12.1}, "mean_speed_1e5_m_s": 6.01, "ballistic_conductance_1e15_S_m2": {"(001)": 0.446, "(100)": 0.717, "(110)": 0.676, "(101)": 0.661, "(111)": 0.658}}, "PBEsol": {"rho_lambda_1e-16_ohm_m2": {"along a": 9.83, "along c": 18.8, "mean": 11.7}, "mean_speed_1e5_m_s": 5.66, "ballistic_conductance_1e15_S_m2": {"(001)": 0.476, "(100)": 0.739, "(110)": 0.688, "(101)": 0.683, "(111)": 0.672}}, "LAK": {"rho_lambda_1e-16_ohm_m2": {"along a": 10.4, "along c": 24.7, "mean": 12.9}, "mean_speed_1e5_m_s": 6.24, "ballistic_conductance_1e15_S_m2": {"(001)": 0.391, "(100)": 0.68, "(110)": 0.649, "(101)": 0.62, "(111)": 0.629}}, "HSE06": {"rho_lambda_1e-16_ohm_m2": {"along a": 10.4, "along c": 25.7, "mean": 13.0}, "mean_speed_1e5_m_s": 7.12, "ballistic_conductance_1e15_S_m2": {"(001)": 0.38, "(100)": 0.679, "(110)": 0.645, "(101)": 0.619, "(111)": 0.623}}, "r²SCAN with spin–orbit coupling": {"rho_lambda_1e-16_ohm_m2": {"along a": 9.86, "along c": 21.5, "mean": 12.0}, "mean_speed_1e5_m_s": 5.78, "ballistic_conductance_1e15_S_m2": {"(001)": 0.433, "(100)": 0.721, "(110)": 0.688, "(101)": 0.662, "(111)": 0.667}}}, "at_0_K": {"Hall_coefficient_1e-10_m3_C": {"r²SCAN": {"equal_mean_free_paths": {"field along a": 0.368, "field along c": -0.596, "mean": 0.047}, "equal_relaxation_times": {"field along a": 1.43, "field along c": 0.036, "mean": 0.968}}}, "largest_change_of_a_component_with_finer_meshes_and_sheets_in_r²SCAN": {"equal_mean_free_paths": {"1e-10_m3_C": 0.002, "percent_of_the_largest_component": 0.3}, "equal_relaxation_times": {"1e-10_m3_C": 0.003, "percent_of_the_largest_component": 0.2}}}, "copper_calculated_likewise": {"Hall_coefficient_at_295_K_1e-10_m3_C": {"with_the_phonons'_scattering": {"r²SCAN": -0.399, "PBEsol": -0.389, "RPBE": -0.477}, "equal_mean_free_paths": {"r²SCAN": -0.357, "PBEsol": -0.358, "LAK": -0.35, "HSE06": -0.375}, "equal_relaxation_times": {"r²SCAN": -0.452, "PBEsol": -0.453, "LAK": -0.444, "HSE06": -0.472}}, "transverse_magnetoresistance_at_100_T_nm_percent": {"r²SCAN": 0.027, "PBEsol": 0.027, "LAK": 0.027, "HSE06": 0.028}}, "structure_in_r²SCAN": {"conventional_cell": {"lengths_A": [3.288, 3.288, 6.0689], "angles_deg": [90.0, 90.0, 90.0]}, "primitive_vectors_A": [[3.288, 0.0, 0.0], [0.0, 3.288, 0.0], [0.0, 0.0, 6.0689]], "fractional_sites": [["Ta", 0.5, 0.0, 0.1446], ["Ta", 0.0, 0.5, 0.8554], ["Pd", 0.5, 0.0, 0.6307], ["Pd", 0.0, 0.5, 0.3693]]}, "notes_on_the_results": {"doubts": ["In HSE06 the program warned of a possible lower state, with a gap or unpaired spins, though true metals can get that warning too. None was searched for.", "For a field along at least one axis, the Hall coefficient's sign depends on the scattering.", "In r²SCAN its ρλ differs 2-fold between directions, so a polycrystal's Hall coefficient can lie far from this mean."]}, "run_times": ["r²SCAN relaxation of the crystal, with a search for lower electronic states, in our DFT code (4 atoms): 107 s on 32 vCPUs (AMD EPYC 9755).", "r²SCAN Fermi sheets at 295 K, with their orbits in a magnetic field, in our DFT code (4 atoms): 64 s on 16 vCPUs (AMD EPYC).", "r²SCAN Fermi sheets at 0 K, with their orbits in a magnetic field, in our DFT code, 2 runs (4 atoms): 20 to 29 s each on 16 vCPUs (AMD EPYC 9755, Intel Xeon).", "PBEsol Fermi sheets at 295 K, with their orbits in a magnetic field, in our DFT code (4 atoms): 86 s on 16 vCPUs (Intel Xeon).", "LAK Fermi sheets at 295 K, with their orbits in a magnetic field, in our DFT code (4 atoms): 61 s on 16 vCPUs (Intel Xeon).", "HSE06 Fermi sheets at 295 K, with their orbits in a magnetic field, in our DFT code (4 atoms): 195 s on 16 vCPUs (Intel Xeon).", "r²SCAN with spin–orbit coupling Fermi sheets at 295 K, with their orbits in a magnetic field, in our DFT code (4 atoms): 60 s on 16 vCPUs (AMD EPYC).", "r²SCAN phonons and their Hall coefficient, in our DFT code (4 atoms): 390 s on 32 vCPUs (Intel Xeon).", "PBEsol relaxation of the crystal, with a search for lower electronic states, in our DFT code (4 atoms): 32 s on 32 vCPUs (AMD EPYC).", "PBEsol phonons and their Hall coefficient, in our DFT code (4 atoms): 1,426 s on 32 vCPUs (Intel Xeon).", "RPBE relaxation of the crystal, with a search for lower electronic states, in our DFT code (4 atoms): 56 s on 32 vCPUs (AMD EPYC 9755).", "RPBE phonons and their Hall coefficient, in our DFT code (4 atoms): 226 s on 32 vCPUs (AMD EPYC)."]}